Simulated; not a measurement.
{"formula": "MgCrPd14", "space_group": "P4/mmm", "property": "orbital make-up of the electronic states", "method": {"name": "r²SCAN, with Löwdin's projections of the states", "program": "our DFT code", "known_error": "In our tests on 61 crystals, our DFT code and VASP agreed within 0.05 eV on a centre and 1 point on a share nine times in ten, but another choice of orbitals often changes a share by 10 to 60% of itself, and typically moves a centre by 0.1 eV, or by 0.3 for an early metal's d and 0.7 for a metal's p."}, "notes": ["Our DFT code projects the states on free atoms' orbitals, made orthogonal by Löwdin's method, and our own script averages over energy, so counts and shares are approximate.", "A shell's centre is the mean energy of the middle 80% of its filled states, over all its element's atoms, and its marks are the means around their 10% and 90% points. Its count includes its share of the bonds, so a formally empty shell has one too.", "Energies are from the Fermi level, and states are counted down to −12 eV, or −17 for Cr 3d. A shell may have gaps between its marks, so its centre is a mean and needn't be a level. Weight in a distant band can pull a mark far out, and the centre too.", "Densities of states are of both spins, and are converged to about 5%, except beside narrow peaks and in dips. Those at the Fermi level are averaged over about 0.1 eV, so beside a steep edge they take in its tail.", "The rest of the states lies in shells that aren't named, such as most elements' outer s, or in no orbital, as between the atoms. Most metals' empty p shells aren't projected on, so their neighbours' counts and shares take in part of that weight.", "The remaining notes are on the crystal's structure and ground state.", "r²SCAN puts the magnetic metals Cr, Fe and Co too low in energy beside many of their compounds, so one that has been made can seem unstable, most of all where that element is among its competing phases.", "r²SCAN can give a metal moments that are too large, or that the real one lacks, and can choose the wrong order."], "values": {"filled_shells": {"Cr 3d": {"electrons_per_atom": 4.8, "centre_eV": -1.91, "lower_mark_eV": -4.3, "upper_mark_eV": -0.3}, "Pd 4d": {"electrons_per_atom": 9.3, "centre_eV": -2.58, "lower_mark_eV": -4.6, "upper_mark_eV": -0.6}}, "states_at_the_fermi_level_per_eV_per_atom": 1.3, "mean_states_per_eV_per_atom_in_ranges_from_the_fermi_level": {"−1.5 to 0 eV": 1.66, "−0.3 to 0 eV": 1.66, "0 to 0.3 eV": 0.97, "0 to 1.5 eV": 0.43}, "shares_at_the_fermi_level_percent": {"Pd 4d": 85, "Cr 3d": 9, "the rest": 6}, "states_at_the_fermi_level_per_eV_per_atom_of_its_element": {"Cr 3d": 1.79, "Pd 4d": 1.27}}, "structure": {"cell": {"a": 5.514, "c": 7.846}, "sites": [["Mg", "1a", 0, 0, 0], ["Cr", "1c", 0.5, 0.5, 0], ["Pd", "1b", 0, 0, 0.5], ["Pd", "1d", 0.5, 0.5, 0.5], ["Pd", "2e", 0, 0.5, 0.5], ["Pd", "2f", 0, 0.5, 0], ["Pd", "8r", 0.2514, 0.2514, 0.2466]], "relaxed_in": "r²SCAN", "starting_structure": "a calculated one from the Alexandria database"}, "ground_state": {"method": "r²SCAN", "program": "our DFT code", "energy_above_hull_meV_per_atom": 11, "magnetic_order": "ferromagnetic"}, "notes_on_the_results": {"notes": ["Within 1.5 eV of the Fermi level the density of states, per eV and atom and averaged over about 0.1 eV, is highest (2.13) at the lower end of that range. Within 1.5 eV of the Fermi level it is lowest (0.25) at +1.45 eV."]}, "run_times": {"this_property": ["Our DFT code, r²SCAN single point with density of states (16 atoms, 245 k-points, 1,296-point k-mesh for the density of states, spin-polarised): 84 s on 16 vCPUs (AMD EPYC)."]}}